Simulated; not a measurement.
{"formula": "CaCu2Ge2", "space_group": "P4/nmm", "property": "optical response and colour of a metal", "method": {"name": "r²SCAN", "program": "dft", "known_error": "In our tests on 21 metals, its reflectance near 633 nm missed the measured one by 4 percentage points in the median, but by 19 to 28 in copper, TiN and AuAl₂, and in an earlier test by 38 in VN."}, "notes": ["The spectrum is that of independent particles, without local fields or spin–orbit coupling. The free electrons' damping isn't calculated, but taken as 0.1 eV. The transitions between bands are smeared by 0.1 eV, and their lifetimes, which would smooth peaks and dips, are left out.", "A reflectance is a flat surface's at normal incidence, and the colour is that of its mirror reflection in daylight. They and ε are means over polarisations. The film is free-standing and has that mean ε, and the sunlight is AM1.5G. The sphere is far smaller than the wavelength, and a value for a range is a mean over photon energy. The dip is the lowest clear local minimum from 390 to 750 nm, and its place is only rough.", "r²SCAN puts the filled d bands of Cu too high, so any transitions from them begin too low, in a true metal by some tenths of an eV.", "The lowest plasmon is taken as the first energy at which ε₁ rises through zero with an ε₂ under 2, or under 5 if that zero is sharp. The strongest peak of energy loss can lie far higher. Over 8 eV ε₁ often grazes zero, so the plasmon can be many eV wide, and another zero could have counted. Its energy hasn't been tested against measurement."], "caution": "The crystal's structure or ground state is in some doubt; see the notes after the results.", "values": {"unscreened_plasma_energy_of_free_electrons_eV": 6.07, "least_unscreened_plasma_energy_over_polarisations_eV": 5.51, "polarisation_of_plasmon_and_onset": "across c", "lowest_plasmon_eV": 14.72, "interband_onset_eV": null, "reflectance_percent": {"450 nm": 30, "550 nm": 57, "633 nm": 71, "650 nm": 72}, "permittivity_at_633_nm": {"ε1": -10, "ε2": 7.9}, "dip_in_reflectance": {"wavelength_nm": 460, "reflectance_percent": 29}, "interband_ε2": {"0.5 eV": 52, "0.75 eV": 33, "1 eV": 19, "1.25 eV": 26, "1.5 eV": 17, "2 eV": 7.0, "3 eV": 8.8, "5 eV": 7.8}, "plasmonic_quality_−ε1/ε2_at_633_nm": 1.3, "colour_CIELAB": {"L*": 80, "a*": 4, "b*": 28, "C*": 29}, "sunlight_absorbed_by_an_opaque_piece_percent": 33, "daylight_through_a_10_nm_film_percent": 50, "width_of_hyperbolic_range_eV": 0.0, "absorption_of_a_small_sphere_in_water_um2_per_um3": {"400 to 700 nm": 28, "700 to 1350 nm": 4.4}, "mean_interband_ε2_from_800_to_2500_nm": 27}, "structure": {"origin_choice": 2, "cell": {"a": 4.117, "c": 10.174}, "sites": [["Ca", "2c", 0.25, 0.25, 0.2444], ["Cu", "2a", 0.75, 0.25, 0], ["Cu", "2c", 0.25, 0.25, 0.6347], ["Ge", "2b", 0.75, 0.25, 0.5], ["Ge", "2c", 0.25, 0.25, 0.87]], "relaxed_in": "r²SCAN", "starting_structure": "a calculated one from the Alexandria database"}, "ground_state": {"method": "r²SCAN", "program": "dft", "energy_above_hull_meV_per_atom": 46, "magnetic_order": "none"}, "notes_on_the_results": {"notes": ["The free electrons' plasma energy is 6.07 eV (6.3 across c and 5.5 along c). The plasmon is given for light polarised across c, where the crystal conducts best. That polarisation's ε₁ first rises through zero at 2.65 eV, but with an ε₂ of 5.1 that is too damped to count as a plasmon. The lowest zero that is sharp, or has little loss, is the plasmon at 14.72 eV.", "Up to 8 eV, the mean ε₂ of the transitions between bands has a local peak of 12 at 3.8 eV. For light polarised across c, the ε₂ of the transitions between bands is already over 1 at 0.3 eV, the lowest energy that is looked at, so no onset is given. A clear window, in which it stays under 1 just above the plasmon, is looked for only where the plasmon lies under 5 eV.", "At 633 nm, by axis, ε is −12 + 8.4i across c and −6.2 + 6.9i along c. Depending on the polarisation, it reflects 75% across c and 61% along c, a contrast of 14 points.", "Between 0.5 and 5 eV, a small sphere of it in water absorbs with its most prominent peak at 2.51 eV, where its cross-section for each volume is 44 μm² per μm³ and ε is −2.8 + 5.2i for the polarisation that absorbs most. By 5 eV that cross-section has risen further, to 68. The sphere's plasmon needs ε₁ near −3.5 and a small ε₂.", "From 3.69 eV to 3.89 eV, ε₁ is negative for one polarisation and positive for another, and that is the widest of several such stretches. But to count as hyperbolic it has to be larger in size than ε₂ in both, and no such range is 0.05 eV wide. Within that stretch it comes nearest at 3.82 eV, where ε is −0.78 + 12i across c and 0.86 + 12i along c.", "The remaining notes are on the crystal's structure and ground state.", "The crystal lies 46 meV per atom above another structure of this formula, one from the Materials Project in space group I4/mmm."]}, "run_times": {"this_property": ["r²SCAN single point with independent-particle optics (10 atoms, 384 k-points, 192-point k-mesh for the optics, 140 bands, k·p interpolation between the k-points): 97 s on 4 vCPUs (Intel Xeon)."]}}